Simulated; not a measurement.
{"formula": "In2AlN3", "space_group": "Cmc2_1", "property": "point defect", "of": {"defect": "N on Al's site"}, "method": {"name": "r²SCAN supercell at one k-point, searched from several starting structures in PBEsol, corrected for its size, and set against HSE06's band edges", "program": "VASP 6.6.1, with our DFT code for the band edges and the permittivity, and pydefect 0.10.1 for the correction", "known_error": "This sort of defect wasn't checked systematically, but donors' levels deeper than 0.1 eV were 0.4 eV from measured ones on average, and anion vacancies' 0.6 eV; formation energies were 0.5 eV off for Schottky and Frenkel pairs, nearly all in halides, and a like calculation of neutral oxygen vacancies was 0.8 eV off."}, "notes": ["Charges from +2 to −2 were calculated, in a supercell of 72 atoms whose images lie 10.2 Å apart. There, at one mean-value k-point, away from Γ, VASP relaxed 16 defect structures with PBEsol, and then, with r²SCAN, the best at each charge that the defect held. A relaxation stops, often at its first step in the second functional, once it is predicted to gain under 4 meV more in the first or 8 meV in the second, and that gain is counted. One that runs out of steps may have up to 50 meV left. The size correction (after Kumagai and Oba) uses a static permittivity of 10.5 to 12.1 by axis.", "Only the nearest neighbours are listed, so longer bonds may be left out.", "The remaining notes are on the crystal's structure and ground state.", "The gap in r²SCAN is typically 20 to 30% too narrow, by our tests."], "caution": "Some of these results are doubtful; see the notes after them.", "structure": {"cell": {"a": 10.206, "b": 5.874, "c": 5.442}, "sites": [["In", "8b", 0.1619, 0.1736, 0], ["Al", "4a", 0, 0.341, 0.4976], ["N", "4a", 0, 0.3681, 0.1487], ["N", "8b", 0.1512, 0.1817, 0.601]], "relaxed_in": "r²SCAN", "starting_structure": "a calculated one from the Alexandria database"}, "values": {"host_band_gap_eV": 2.06, "stable_charges": [2, 1, 0], "further_charges_may_be_stable": true, "transition_levels": [{"charges": "+2/+1", "above_valence_band_eV": 0.88, "below_conduction_band_eV": 1.18}, {"charges": "+1/0", "above_valence_band_eV": null, "below_conduction_band_eV": null}], "formation_energy_with_fermi_level_at_valence_band_top_eV": {"+2": 4.07, "+1": 4.95, "0": null}, "formation_energy_with_fermi_level_in_mid_gap_eV": 5.98, "growth_for_these_energies": {"chemical_potentials_from_elements_at_0_K_eV": {"N": -0.2, "Al": -3.06}, "in_equilibrium_with": ["the phases into which the crystal would decompose, in its place", "elemental In", "solid AlN from the Materials Project", "solid InN from the Materials Project"]}, "unpaired_electrons": {"+2": 0, "+1": 1}, "capture_of_a_carrier": {"charge_before": 2, "captures": "electron", "zero_phonon_line_eV": 1.18, "relaxation_energy_eV": 1.38, "mean_phonon_energy_meV": 10, "huang_rhys_factor": 134.0, "classical_barrier_to_nonradiative_capture_eV": 0.01, "emission_peak_if_radiative_eV": null, "emission_width_at_300_K_eV": null}}, "ground_state": {"method": "r²SCAN", "program": "our DFT code", "energy_above_hull_meV_per_atom": 12, "magnetic_order": "none"}, "notes_on_the_results": {"notes": ["Aligned by the mean electrostatic potential, HSE06's valence-band top lies 0.55 eV below r²SCAN's, and its conduction-band bottom 0.13 eV above r²SCAN's, whose gap is 1.38 eV with the supercell's settings. Unless it is said below, a deep level stays put while those edges move, so its depth changes by that edge's shift.", "The level (+1/0) isn't given: a further electron may well be held like the one before it, but this method can't show how deeply. It isn't known whether the defect can turn negative.", "At a charge of +2, it has 4 N at 1.53 to 1.63 Å, where Al had 4 N at 1.90 Å. At a charge of +1, with one unpaired electron and 52% of the atoms' spin on one N, it has 3 N at 1.44 Å, where Al had 4 N at 1.90 Å (of which 1 N is now 2.57 Å away), and lies 0.5 Å off the site.", "By these energies the crystal can't form from N₂ at 1000 K and 1 bar (−1.03 eV for N), so, of the growths that its competing phases allow, the one that needs the least of that gas is taken, whether or not it is the best. These energies put the crystal 12 meV per atom above its competing phases of other formulas, which is within the functional's error, so it is taken as level with them, which narrows the chemical potentials' range or fixes them.", "At a charge of +2 the defect can capture an electron from the conduction-band bottom, which frees 1.18 eV. The atoms then move, by 4.5 amu^½ Å in mass-weighted distance, and give 1.38 eV to phonons, which is more than that, so it gives off no light. Of that relaxation, 0.16 eV is the correction for the cell's size, mostly for the ions' polarisation beyond it. The motion and its forces are only those within the cell. By the forces that set off that motion, the phonons' mean energy is 10 meV, and so the Huang–Rhys factor is 134. The two states' parabolas cross 0.01 eV up, which is the classical barrier to capture without light. Any error in HSE06's gap passes into these energies. Stiff modes rule the phonons' mean energy, so the Huang–Rhys factor is a lower bound. In our tests in GaN, this method's emission peaks were 0.15 to 0.9 eV too low.", "These further numbers aren't settled. By r²SCAN's own states, at +2, +1, 0, −1 and −2, (+1/0) lies 0.20 eV inside the conduction band.", "These numbers aren't settled, and are only for information. With the Fermi level at the valence-band top, the formation energy came out at 6.99 eV or less at a charge of 0. A bound isn't a run's energy, but that of the next charge with a weakly bound carrier added.", "With the Fermi level at the valence-band top, the formation energy is 10.15 eV at a charge of −1 and 13.37 eV at −2. By these runs those charges are never stable, and in a larger cell the defect may not keep them."]}, "run_times": {"this_property": ["Our DFT code, r²SCAN single point (12 atoms, 72 k-points): 8 s on 4 vCPUs (Intel Xeon Platinum 8259CL).", "Our DFT code, HSE06 single point with band energies (12 atoms, 90 k-points, bands at 1 k-point): 50 s on 16 vCPUs (AMD EPYC).", "Our DFT code, r²SCAN single point with band energies (12 atoms, 150 k-points, bands at 4 k-points): 12 s on 4 vCPUs (AMD EPYC).", "Our DFT code, r²SCAN DFPT Γ-point phonons, permittivity and Born charges with their ground state (12 atoms, 144 k-points, 576-point k-mesh for the density and further k-points of its own for the field's response): 8.1 min on 4 vCPUs (Intel Xeon 6975P-C).", "pydefect, finite-size charge corrections, 17 runs: 2 to 5 s each on 4 vCPUs, summing to 40 s.", "Its runs, timed or not, include those on the perfect crystal, and any on an element, but not those behind its hull of competing phases."]}}